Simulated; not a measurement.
{"formula": "LaSc(AsO4)2", "space_group": "P-3m1", "property": "large polarons", "method": {"name": "r²SCAN, by Fröhlich's model and Feynman's solution of it, from the band masses, the Born charges and the vibrations at Γ", "program": "dft", "known_error": "In our tests on six simple semiconductors and halides, the electrons' coupling lay within 20% of the value that follows from measurements in five (listed by Devreese, arXiv:cond-mat/0004497) and was half of it in CuCl (whose measured phonon we took from memory), and holes, edges of d or f bands and compounds of Pb, Bi or Po weren't tested."}, "notes": ["Spin–orbit coupling is left out. Where an edge is made of the levels of As, other than s levels, it can change that carrier's mass severalfold, and the other values change with the mass.", "Masses are in electron masses, at the polar phonons' energy from each band edge, and α is the Fröhlich coupling. The model leaves out short-range forces, which can trap a carrier whatever its α.", "The remaining notes are on the crystal's structure and ground state.", "The gap in r²SCAN is typically 20 to 30% too narrow, by our tests."], "caution": "Some of these results are doubtful; see the notes after them.", "structure": {"cell": {"a": 5.409, "c": 6.937}, "sites": [["La", "1a", 0, 0, 0], ["Sc", "1b", 0, 0, 0.5], ["As", "2d", "1/3", "2/3", 0.2207], ["O", "2d", "1/3", "2/3", 0.9804], ["O", "6i", 0.1632, 0.8368, 0.298]], "relaxed_in": "r²SCAN", "starting_structure": "a calculated one from the Alexandria database"}, "values": {"electron_frohlich_coupling": null, "electron_polaron_binding_meV": null, "electron_polaron_mass_m_e": null, "hole_frohlich_coupling": null, "hole_polaron_binding_meV": null, "hole_polaron_mass_m_e": null, "mean_longitudinal_polar_phonon_meV": null}, "ground_state": {"method": "r²SCAN", "program": "dft", "energy_above_hull_meV_per_atom": 85, "magnetic_order": "none"}, "notes_on_the_results": {"notes": ["A vibration at Γ is imaginary, at 97i cm⁻¹, so the crystal would distort. That vibration's kinetic energy is 53% O and 41% La.", "ε∞ is 3.35. What follows is for the undistorted crystal, and leaves out any vibration that stays imaginary with the long wave's own field. By the others, 1/ε∞ − 1/ε₀, as a mean over directions, is 0.203. The longitudinal polar modes that screen most lie between 37 and 118 meV. One mean stands for them only roughly. Of all this, only ε∞ counts as a value.", "Electrons, at A: the conductivity mass is 1.3, and α uses ⟨√m⟩² = 1.5. Summed over the polar modes, α is 3.73, and with a mean phonon of 64 meV the length √(ħ/2mω) is 6.3 Å. The polaron is bound by 252 meV, and its mass is 3.6. With the band's anisotropy, the coupling is taken to add to the polaron's mass as α = 4.20 would in a round band. By direction and band, the masses run from about 0.99 to 4.3 or more, so one mass stands for them only roughly. None of these numbers for the electrons counts as a value, since the crystal would distort.", "Holes, at Γ: the conductivity mass is 5.1, and α uses ⟨√m⟩² = 5.3. Summed over the polar modes, α is 7.02, and with a mean phonon of 64 meV the length √(ħ/2mω) is 3.3 Å. The polaron is bound by 524 meV, and its mass is 89. The polaron's binding and mass are unsure, since so strongly coupled a carrier may well trap itself and hop, which a large polaron's model doesn't describe. None of these numbers for the holes counts as a value, since the crystal would distort, and since their band is so far from a parabola that the fitted conductivity mass may be far too light, and since in r²SCAN another valley at K, or a flat stretch of the band, lies within 0.05 eV of their edge, and the model leaves that out."]}, "run_times": {"this_property": ["r²SCAN DFPT Γ-point phonons, permittivity and Born charges with their ground state (12 atoms, 72 k-points, further k-points of its own for the field's response): 40 s on 16 vCPUs (Intel Xeon).", "r²SCAN single point with band energies, 4 runs (12 atoms, 72 k-points): from 13 s (bands at 25 k-points) to 24 s (bands at 56 k-points) on 4 vCPUs (Intel Xeon), summing to 76 s.", "Together these used 16 vCPU-minutes."]}}